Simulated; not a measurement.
{"formula": "Rb2P2S6", "space_group": "Immm", "property": "band gap", "method": {"name": "HSE06, without phonons or spin–orbit coupling, but for the values that name the coupling", "program": "dft", "known_error": "In our tests on 150 semiconductors to which it gave 1 to 4 eV, HSE06 missed the measured gap by 0.3 eV on average, and was up to about 1 eV too narrow in ionic ones."}, "notes": ["HSE06's band edges were sought on its k-mesh, at points where the ground state's bands lie at or near their edges, and where its own levels pointed to a narrower gap. So a place that symmetry doesn't fix is usually taken from those bands, and is only rough.", "Coordinates of k are in the reciprocal axes of the conventional cell."], "values": {"band_gap_eV": 2.74, "gap_type": "indirect, but nearly direct", "valence_top_at": "near k = (0, 0, 0.32)", "conduction_bottom_at": "zone-boundary point k = (0, 0.5, 0.5)", "least_direct_gap_eV": 2.76, "least_direct_gap_at": "zone-boundary point k = (0, 0.5, 0.5)", "band_gap_with_spin_orbit_eV": 2.74}, "structure": {"cell": {"a": 6.932, "b": 8.335, "c": 9.225}, "sites": [["Rb", "4g", 0, 0.2632, 0], ["P", "4i", 0, 0, 0.34], ["S", "4h", 0, 0.1876, 0.5], ["S", "8m", 0.2445, 0, 0.2304]], "relaxed_in": "r²SCAN+rVV10", "starting_structure": "a calculated one from the Materials Project"}, "ground_state": {"method": "r²SCAN+rVV10", "program": "dft", "energy_above_hull_meV_per_atom": 0, "band_gap_eV": 1.98, "magnetic_order": "none"}, "notes_on_the_results": {"notes": ["Spin–orbit coupling doesn't change the gap in r²SCAN on this structure, and so is taken not to change HSE06's."]}, "run_times": {"this_property": ["HSE06 single point with band energies (10 atoms, 45 k-points, bands at 7 k-points): 21 s on 16 vCPUs (AMD EPYC).", "r²SCAN single point, 2 runs (10 atoms): 4 s (45 k-points) and 7 s (144 k-points) on 4 vCPUs (AMD EPYC).", "r²SCAN single point with band energies, 2 runs (10 atoms, 45 k-points): 7 s (bands at 53 k-points) and 7 s (bands at 16 k-points) on 4 vCPUs (AMD EPYC).", "r²SCAN+SOC single point with band energies (10 atoms, 45 k-points, with a search for the band edges over many further k-points): 11 s on 16 vCPUs (AMD EPYC).", "Together these used 10 vCPU-minutes.", "Of these, the runs added for a study of the band edges with spin–orbit coupling (methods run: r²SCAN, r²SCAN+SOC) used 4.6 vCPU-minutes.", "A calculation may also rest on runs that weren't added for it."]}}